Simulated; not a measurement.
{"material": "amorphous Sb₂₂As₁₄Se₆₄", "nominal_atomic_percent": {"As": 14.0, "Sb": 22.0, "Se": 64.0}, "how_its_cells_were_made": "A learned potential (a NEP) cooled 6 melts of about 100 atoms (starting temperature 1200 K) at 0.7 K/ps, under 0.3 GPa, and another, PET-MAD, annealed them. VASP, in r²SCAN+rVV10 without spin, then relaxed each glass's atoms and volume at 0 K. The melts were cooled under a load, which was chosen to bring six trial glasses near their measured densities. So fast a quench leaves more disorder than a real glass has, and the composition may really crystallise or unmix.", "cell": "Number 4 of 6. One cell's values scatter about the glass's.", "atoms_in_the_cell": {"As": 14, "Sb": 22, "Se": 64}, "structure": {"method": "A learned potential's quench, last relaxed in r²SCAN+rVV10 by our DFT code.", "cubic_cell_side_angstrom": 14.315, "positions_angstrom": {"As": [[6.86, 3.88, 8.1], [9.88, 6.47, 9.37], [12.21, 10.99, 4.65], [6.69, 10.05, 4.17], [10.2, 2.94, 10.95], [12.33, 6.86, 11.92], [6.58, 14.16, 4.43], [1.71, 0.46, 1.78], [4.75, 14.21, 0.73], [9.23, 10.29, 9.09], [10.95, 3.01, 2.74], [0.5, 0.31, 9.15], [6.6, 13.48, 7.7], [11.21, 6.41, 2.17]], "Sb": [[7.3, 7.7, 6.59], [10.24, 12.86, 11.5], [7.06, 0.7, 11.12], [5.33, 8.04, 11.95], [13.88, 0.4, 4.64], [4.66, 11.19, 10.06], [0.33, 7.26, 1.98], [1.47, 8.91, 10.59], [1.59, 13.12, 12.46], [12.59, 12.07, 8.47], [12.62, 12.83, 0.51], [0.48, 8.16, 6.78], [2.95, 1.98, 7.14], [3.5, 2.46, 12.3], [4.46, 4.89, 5.26], [3.16, 5.46, 14.31], [7.15, 11.21, 0.81], [7.76, 7.1, 0.34], [13.95, 4.43, 4.63], [3.76, 8.02, 3.39], [13.36, 3.71, 12.62], [7.08, 2.53, 2.02]], "Se": [[9.12, 1.32, 9.54], [10.09, 12.75, 14.07], [2.09, 11.19, 9.47], [1.95, 13.88, 7.36], [7.11, 0.33, 0.63], [9.12, 2.3, 13.04], [7.66, 12.45, 11.26], [7.02, 10.34, 6.55], [4.48, 10.43, 12.55], [4.5, 13.98, 12.65], [7.02, 4.5, 5.73], [7.82, 7.92, 4.09], [4.86, 12.02, 1.73], [9.98, 8.21, 1.07], [4.62, 4.39, 8.59], [13.3, 12.54, 12.29], [11.74, 13.18, 3.86], [5.33, 0.63, 9.15], [1.47, 12.58, 0.68], [5.97, 3.63, 11.3], [12.1, 1.64, 11.64], [13.83, 1.43, 2.19], [10.19, 11.91, 7.54], [1.7, 5.99, 7.65], [13.8, 5.3, 7.14], [2.39, 8.57, 1.15], [5.26, 1.76, 3.71], [5.97, 8.85, 1.11], [11.3, 5.23, 13.38], [4.07, 3.03, 0.43], [7.39, 3.89, 13.15], [1.14, 1.33, 12.84], [1.33, 2.58, 9.1], [12.67, 0.36, 8.01], [2.95, 9.67, 6.64], [5.25, 8.72, 9.44], [4.91, 5.62, 2.8], [1.61, 2.73, 4.91], [1.88, 13.56, 3.84], [4.92, 13.26, 5.95], [9.83, 5.77, 5.64], [11.6, 7.06, 4.55], [0.09, 7.35, 13.17], [1.59, 6.82, 4.28], [13.94, 11.41, 6.3], [0.99, 4.82, 1.23], [11.84, 2.8, 5.03], [12.54, 10.28, 1.21], [2.34, 4.79, 11.9], [7.91, 0.63, 6.28], [0.05, 9.7, 12.65], [10.12, 8.36, 7.85], [7.52, 5.91, 9.44], [4.52, 7.36, 6.29], [7.92, 8.26, 12.31], [2.79, 10.49, 4.55], [10.77, 10.34, 10.92], [8.41, 11.36, 3.09], [13.98, 10.36, 3.06], [10.58, 4.87, 7.66], [13.67, 8.7, 9.16], [13.21, 5.17, 10.45], [9.39, 4.89, 2.53], [9.27, 1.34, 2.97]]}}, "density": {"method": "The volume that VASP's r²SCAN+rVV10 gave after the learned potential's quench.", "known_error": "It was about 4% under the measured density in 32 chalcogenide glasses and films.", "g_per_cm3": 4.97}, "thermal_conductivity": {"method": "Calculated by the harmonic theory of Allen and Feldman, in r²SCAN+rVV10 without spin, by our plane-wave PAW DFT code. That relaxed the cell's atoms again at its volume, to 0.003 eV/Å, and found its force constants by perturbation theory, at 300 eV and Γ. They were interpolated to 4×4×4 wavevectors. The long-ranged forces of the Born charges are left out in this cell, where the filled and empty levels at that k-point, which may be a defect's, lie within 0.5 eV, and the levels there are smeared by 0.05 eV. A mode's diffusivity sums its couplings to the others by the heat flux, and we gave that sum's delta function a Gaussian's standard deviation of 0.34 meV, which is four spacings of the lower half of the modes. The modes have Bose–Einstein statistics, and the structure is frozen at every temperature. Anharmonicity, the long free paths of sound waves, any electrons' heat and a film's interfaces are left out.", "known_error": "It usually reads low, and it failed its check on changes. For about 35 chalcogenide glasses and films at room temperature, it gave a median of about 0.75 of the measured value, and 0.6 to 1.15 for eight in ten. Most bulk selenides read about 0.7, as did Ge₂Sb₂Te₅, the best-measured film, while one laboratory's films and two Te-rich glasses mostly read high. It followed the changes among bulk Ge–Ga–Se glasses, but among like tellurides it did worse than assuming none. Other temperatures are unchecked, and many such glasses soften or crystallise below 600 K.", "at_300_k_w_per_m_k": 0.149, "along_x_y_and_z_at_300_k_w_per_m_k": [0.155, 0.146, 0.147], "by_temperature_w_per_m_k": {"100 K": 0.137, "150 K": 0.144, "200 K": 0.147, "250 K": 0.149, "300 K": 0.149, "400 K": 0.15, "500 K": 0.151, "600 K": 0.151}}, "run_times": ["r²SCAN+rVV10 relaxation, perturbation theory and Allen–Feldman sums in our DFT code (100 atoms): 986 s on 16 vCPUs (AMD EPYC)."]}